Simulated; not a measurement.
{"formula": "Cu4Zr7S16", "space_group": "R3m", "property": "point defect", "of": {"defect": "Al on Zr's site", "site": ["Zr", "3a", 0, 0, 0.8099]}, "method": {"name": "HSE06 supercell at one k-point, with the atoms held where r²SCAN left them after a search in PBEsol, and corrected for its size", "program": "VASP 6.6.1, with our DFT code for the band gap and the permittivities, and pydefect 0.10.1 for the correction"}, "notes": ["This Al has no valence electron left to give once the defect's charge is −1, so at +1 the further holes are on the host's atoms. Only the nearest neighbours are listed, so longer bonds may be left out.", "The remaining notes are on the crystal's structure and ground state.", "r²SCAN puts Cu's and Ag's filled d levels too high, so such a compound's gap is typically 0.6 to 1.1 eV too narrow, and can close."], "values": {"host_band_gap_eV": 1.09, "stable_charges": [1, -1], "transition_levels": [{"charges": "+1/-1", "above_valence_band_eV": 0.13, "below_conduction_band_eV": 0.96}]}, "structure": {"cell": {"a": 7.424, "c": 35.788}, "sites": [["Cu", "3a", 0, 0, 0], ["Cu", "3a", 0, 0, 0.119], ["Cu", "3a", 0, 0, 0.2866], ["Cu", "3a", 0, 0, 0.6202], ["Zr", "3a", 0, 0, 0.8099], ["Zr", "9b", 0.1616, 0.8384, 0.3891], ["Zr", "9b", 0.1676, 0.8324, 0.8931], ["S", "3a", 0, 0, 0.1845], ["S", "3a", 0, 0, 0.4304], ["S", "3a", 0, 0, 0.6838], ["S", "3a", 0, 0, 0.9341], ["S", "9b", 0.1612, 0.8388, 0.7658], ["S", "9b", 0.1678, 0.8322, 0.2642], ["S", "9b", 0.1694, 0.8306, 0.0176], ["S", "9b", 0.1743, 0.8257, 0.5178]], "relaxed_in": "r²SCAN", "starting_structure": "a guess, made by putting other elements into another crystal's structure, and relaxing or resizing it with learned potentials"}, "ground_state": {"method": "r²SCAN", "program": "our DFT code", "energy_above_hull_meV_per_atom": 0, "magnetic_order": "none"}, "notes_on_the_results": {"notes": ["Charges from +1 to −1 were calculated, in a supercell of 81 atoms whose images lie 12.7 Å apart. There, at one mean-value k-point, away from Γ, VASP relaxed eleven defect structures with PBEsol, and then, with r²SCAN, the best at each charge that the defect held. A relaxation stops, often at its first step in the second functional, once it is predicted to gain under 4 meV more in the first or 8 meV in the second, and that gain is counted. One that runs out of steps may have up to 50 meV left. The size correction (after Kumagai and Oba) uses a static permittivity of 18 to 30 by axis, from our DFT code's perturbation theory with r²SCAN. That functional gives this crystal a direct gap of only 0.46 eV, so the permittivity is a rough one, from a coarse k-mesh that avoids the points of high symmetry. Of three sites it is on the one that is lowest at a charge of −1, by 0.18 and 0.19 eV in PBEsol. Its other charges were started only there, and on another site its levels may differ.", "VASP then ran HSE06 on two of the defect's structures and on the perfect cell, with the atoms held. Those are the states that were stable in r²SCAN or might become so, and the hybrid hasn't tested any other charge. The valence-band top is the perfect cell's highest level, moved by r²SCAN's step from its k-point to the true top, and the gap of 1.1 eV is HSE06's by our DFT code.", "As the Fermi level rises through the gap, the defect's charge goes from +1 to −1. (+1/−1) lies 0.13 eV above the valence-band top and 0.96 eV below the conduction-band bottom. It takes more than one electron at once (negative U), and there the charge 0 lies 0.11 eV higher by a hydrogen-like estimate.", "Counting from the valence-band top, the study from r²SCAN's energies, in the same gap, has (+1/−1) at 0.07 eV.", "At a charge of −1, it has 6 S at 2.39 to 2.50 Å, where Zr had 6 S at 2.52 to 2.61 Å. At a charge of +1, it has 6 S at 2.29 to 2.52 Å, where Zr had 6 S at 2.52 to 2.61 Å, and lies 0.5 Å off the site, and two S have formed a bond of 2.17 Å."], "on_the_method": {"known_error": "Only two deep acceptors' levels were checked, which were 0.06 and 0.13 eV deeper than measured."}}, "run_times": {"this_property": ["Our DFT code, r²SCAN single point (27 atoms, 25 k-points): 12 s on 4 vCPUs (AMD EPYC).", "Our DFT code, HSE06 single point (27 atoms, 32 k-points): 97 s on 32 vCPUs (Intel Xeon).", "Our DFT code, r²SCAN single point with band energies (27 atoms, 32 k-points, bands at 4 k-points): 12 s on 4 vCPUs (AMD EPYC).", "Our DFT code, r²SCAN DFPT permittivity and Born charges with their ground state (27 atoms, 25 k-points): 15 min on 16 vCPUs (AMD EPYC).", "Our DFT code, r²SCAN DFPT Γ-point phonons with their ground state (27 atoms, 25 k-points): 4.1 h on 16 vCPUs (Intel Xeon).", "pydefect, finite-size charge corrections, 12 runs: 2 to 4 s each on 4 vCPUs (AMD EPYC), summing to 32 s.", "Its runs, timed or not, include those on the perfect crystal, and the semilocal search for the defect's structures."]}}